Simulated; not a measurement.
{"formula": "SnAt2", "space_group": "P6_3mc", "property": "spin–orbit splittings at the band edges", "method": {"name": "r²SCAN with spin–orbit coupling", "program": "dft", "known_error": "In our tests on 11 semiconductors with no atom heavier than tellurium, r²SCAN's split-off energies were typically 5% under the measured ones (in Carrier and Wei, arXiv:cond-mat/0403409), while its gaps are usually too narrow, and its spin splittings have had only one test against measurement (Sakano et al., arXiv:1205.3005)."}, "notes": ["The bands, and so the gap, were made self-consistent with spin–orbit coupling, with no atom moved.", "Coordinates of k are in the reciprocal axes of the conventional cell.", "The remaining notes are on the crystal's structure and ground state.", "Nearly all the compounds of At from which the hull is built are copies of like elements' compounds, so a missing competing phase is likelier than usual.", "Spin–orbit coupling, left out unless a result names it, is strong in At. In our r²SCAN tests it raised four astatides' formation energies by 0.2 eV per At atom, lowered KAtF₄'s by as much, and narrowed the astatides' gaps by up to 0.9 eV.", "The ground state's two gaps alone don't show whether spin–orbit coupling has inverted the bands.", "The gap in r²SCAN+rVV10 is typically 20 to 30% too narrow, by our tests.", "With spin–orbit coupling a gap in r²SCAN+rVV10 is usually too narrow, unless the bands are inverted, so it needn't be nearer the real one than the gap without."], "caution": "Some of these results are doubtful; see the notes after them.", "values": {"r²SCAN_gap_without_the_coupling_eV": 1.29, "r²SCAN_gap_with_the_coupling_eV": 0.72, "valence_top_at": "near k = (0.01, 0, 0)", "conduction_bottom_at": "near k = (0.01, 0, 0)", "valence_spin_splitting_meV": 4, "valence_spin_splitting_coefficient_α_eV_Å": 0.26, "conduction_spin_splitting_meV": 2, "conduction_spin_splitting_coefficient_α_eV_Å": 0.24}, "structure": {"cell": {"a": 4.531, "c": 14.456}, "sites": [["Sn", "2b", "1/3", "2/3", 0], ["At", "2a", 0, 0, 0.1349], ["At", "2b", "1/3", "2/3", 0.3652]], "relaxed_in": "r²SCAN+rVV10", "starting_structure": "a guess, made by putting other elements into another crystal's structure, with its cell estimated from like compounds, by learned potentials and a fit to DFT's volumes"}, "ground_state": {"method": "r²SCAN+rVV10", "program": "dft", "energy_above_hull_meV_per_atom": 0, "magnetic_order": "none"}, "notes_on_the_results": {"notes": ["In so narrow a gap the coupling may have inverted the bands, which this calculation doesn't check.", "Without the coupling, neither edge is a threefold level that lies clear of the other bands, so no split-off energy is given.", "Spins at the valence edge: the band's two branches lie 3.8 meV apart. The edge lies 0.007 Å⁻¹ from Γ, where time reversal makes them meet, and under 1 meV higher than the band there. Near Γ they part by 2αk, with a linear coefficient α of 0.26 eV Å across [0 0 1] and next to nothing along it. The spins circle round the point at right angles to k, in Rashba's pattern. Their component along any one axis makes up at most 50% of their squared length, with each direction of k weighted by its splitting squared. Rashba's pattern makes up 100% of the spins' squared length, with the same weights.", "Spins at the conduction edge: the band's two branches lie 2.0 meV apart. The edge lies 0.004 Å⁻¹ from Γ, where time reversal makes them meet, and under 1 meV lower than the band there. Near Γ they part by 2αk, with a linear coefficient α of 0.24 eV Å across [0 0 1] and next to nothing along it. The spins circle round the point at right angles to k, in Rashba's pattern. Their component along any one axis makes up at most 50% of their squared length, with each direction of k weighted by its splitting squared. Rashba's pattern makes up 100% of the spins' squared length, with the same weights."]}, "run_times": {"this_property": ["r²SCAN single point, 2 runs (6 atoms): 11 s (50 k-points) and 21 s (192 k-points) on 4 vCPUs (Intel Xeon).", "r²SCAN single point with band energies, 2 runs (6 atoms, 50 k-points): 15 s (bands at 3 k-points) and 43 s (bands at 44 k-points) on 4 vCPUs (Intel Xeon).", "r²SCAN+SOC single point with band energies (6 atoms, 50 k-points, with a search for the band edges over many further k-points): 72 s on 16 vCPUs (AMD EPYC).", "Together these used 25 vCPU-minutes."]}}